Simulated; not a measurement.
{"formula": "ZnNi2SbO6", "space_group": "R3", "property": "band gap", "method": {"name": "HSE06, without phonons or spin–orbit coupling", "program": "dft", "known_error": "In our tests on 44 magnetic insulators of 3d metals, HSE06 missed the measured gap, mostly an edge of absorption, by 0.7 eV on average, and was usually too wide."}, "notes": ["The least direct gap is taken within one spin.", "HSE06's band edges were sought on its k-mesh, at points where the ground state's bands lie at or near their edges, and where its own levels pointed to a narrower gap. So a place that symmetry doesn't fix is usually taken from those bands, and is only rough.", "HSE06 can hold up moments and open a false gap in a compound that is really a metal, as many with one d electron or a mixed valence are.", "HSE06 with spin–orbit coupling isn't set up here for magnets.", "Spin–orbit coupling, which is left out, may change this gap.", "Coordinates of k are in the reciprocal axes of the conventional cell.", "The remaining notes are on the crystal's structure and ground state.", "r²SCAN+U can choose the wrong magnetic order, or give one to a crystal that really has none."], "caution": "The crystal's structure or ground state is in some doubt; see the notes after the results.", "values": {"band_gap_eV": 1.29, "gap_type": "indirect", "valence_top_at": "Γ", "conduction_bottom_at": "zone-boundary point k = (0.5, 0, 0.5)", "least_direct_gap_eV": 1.68, "least_direct_gap_at": "near k = (0.17, 0.17, 0.9)", "band_gap_with_spin_orbit_eV": null, "sizes_of_the_largest_moments_within_atomic_spheres_μB": {"Ni": 1.68, "O": 0.11}}, "structure": {"cell": {"a": 5.093, "c": 13.876}, "sites": [["Zn", "3a", 0, 0, 0], ["Ni", "3a", 0, 0, 0.2093], ["Ni", "3a", 0, 0, 0.7196], ["Sb", "3a", 0, 0, 0.5176], ["O", "9b", 0.0059, 0.3089, 0.1194], ["O", "9b", 0.0427, 0.6869, 0.2799]], "relaxed_in": "r²SCAN+U (U = 2.4 eV on Ni)", "starting_structure": "a calculated one from the Alexandria database"}, "ground_state": {"method": "r²SCAN+U", "program": "dft", "energy_above_hull_meV_per_atom": 63, "band_gap_eV": 0.0, "band_gap_with_spin_orbit_eV": 0.0, "magnetic_order": "ferromagnetic", "kind_of_order_is_decided_in_this_method": false}, "notes_on_the_results": {"notes": ["Both edges belong to the majority spin.", "The structure was relaxed as a metal's, since r²SCAN+U leaves it no gap.", "The remaining notes are on the crystal's structure and ground state.", "The magnetic order is undecided, since the lowest states are too close to rank with confidence.", "A distortion to a lower symmetry strains the crystal by up to 2.3% and shifts atoms by up to 0.07 Å, which is averaged out in the structure that is given.", "The crystal comes out as a metal with its U, which suits insulators: a U favours moments, and an order of charges or orbitals that would open a gap can be missed."]}, "run_times": {"this_property": ["HSE06 single point with band energies, 2 runs (10 atoms, 180 k-points, spin-polarised): 84 s (bands at 11 k-points) and 85 s (bands at 14 k-points) on 16 vCPUs (AMD EPYC)."]}}